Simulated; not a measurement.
{"formula": "MgCrAu6", "space_group": "P4/mmm", "property": "plasma frequency and Fermi velocity", "method": {"name": "r²SCAN", "program": "The DFT code and BoltzTraP2 26.3.1", "known_error": "In our tests on 28 metals, its plasma frequencies missed the measured ones by 13% in the median and were mostly too high, most of all in the magnets Fe and FeSn, at 1.7 and 2.6 times the measured."}, "notes": ["BoltzTraP2 interpolated the bands from 918 irreducible k-points. The sums over the Fermi surface are at 300 K, without spin–orbit coupling. The plasma frequency is Drude's, unscreened. All electrons are taken to have one mean free path λ, which isn't calculated. Correlations that make electrons heavier are left out.", "These are the figures of the magnetic order that is given, and can change much with that order.", "The remaining notes are on the crystal's structure and ground state.", "r²SCAN puts the magnetic metals Cr, Fe and Co too low in energy beside many of their compounds, so one that has been made can seem unstable, most of all where that element is among its competing phases.", "r²SCAN can give a metal moments that are too large, or that the real one lacks, and can choose the wrong order."], "caution": "The crystal's structure or ground state is in some doubt; see the notes after the results.", "structure": {"cell": {"a": 4.093, "c": 8.215}, "sites": [["Mg", "1a", 0, 0, 0], ["Cr", "1b", 0, 0, 0.5], ["Au", "1c", 0.5, 0.5, 0], ["Au", "1d", 0.5, 0.5, 0.5], ["Au", "4i", 0, 0.5, 0.2509]], "relaxed_in": "r²SCAN", "starting_structure": "a calculated one from the Alexandria database"}, "values": {"plasma_frequency_eV": 6.43, "rms_fermi_velocity_1e5_m_per_s": 9.06, "resistivity_times_mean_free_path_1e-16_ohm_m2": 11.2, "lowest_plasma_frequency_eV": 6.3, "highest_plasma_frequency_eV": 6.69, "resistivity_times_mean_free_path_along_best_axis_1e-16_ohm_m2": 10.4, "resistivity_times_mean_free_path_along_worst_axis_1e-16_ohm_m2": 11.7, "spin_polarisation_of_current_percent": -10}, "ground_state": {"method": "r²SCAN", "program": "dft", "energy_above_hull_meV_per_atom": 33, "magnetic_order": "ferromagnetic", "kind_of_order_is_decided_in_this_method": false}, "notes_on_the_results": {"notes": ["The plasma frequency is 6.30 eV in the ab plane and 6.69 along c, with a root mean square of 6.43.", "The resistivity times λ is 11.7 × 10⁻¹⁶ Ω m² in the ab plane and 10.4 along c, with a harmonic mean of 11.2.", "The mean plasma frequency is 4.31 eV for the majority spin and 4.77 eV for the minority spin, which add in squares. In these sums the two spins have 0.16 and 0.17 states per eV and atom, with root-mean-square velocities of 8.64 and 9.44 × 10⁵ m/s. With one relaxation time, the current's spin polarisation is 10%, in favour of the minority spin.", "The remaining notes are on the crystal's structure and ground state.", "The magnetic order is undecided, since the lowest states are too close to rank with confidence."]}, "run_times": {"this_property": ["r²SCAN single point with band energies, 8 runs (8 atoms, 720 k-points, spin-polarised): from 12 s (bands at 459 k-points) to 26 s (bands at 320 k-points) on 16 vCPUs (AMD EPYC), summing to 2.7 min.", "BoltzTraP2, band interpolation and Boltzmann transport, 4 runs (8 atoms, 11 bands): from 24 s (65 irreducible k-points) to 27 s (918 irreducible k-points) on 4 vCPUs (Intel Xeon), summing to 1.7 min.", "Together these used 50 vCPU-minutes."]}}